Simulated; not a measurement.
{"formula": "Mg2RuAl3", "space_group": "P6_3/mmc", "property": "relaxed structure and formation energy", "method": {"name": "r²SCAN", "program": "dft", "known_error": "On alloys and other crystals with few anions or none in our tests, it missed measured formation enthalpies by 0.05 eV per atom and volumes by 1.5% on average. Its competing phases and elements may have used any of our builds. Put on one zero, their energies agreed within 0.13 meV per atom in nine of ten, but about one magnetic run in fifty ended in another state."}, "notes": ["A learned potential took the relaxation's first steps, and DFT finished it. No distortion of lower symmetry was looked for, except any that an order of spins or orbitals brings, so the crystal may be unstable against one.", "The hull is built from a list of measured and predicted phases of these elements, in the same method. Most of those were relaxed by a learned potential and then loosely by DFT, which in a few left the potential's cell as it was.", "In our tests the cohesive energies of 22 transition metals missed by 0.4 eV per atom on average, and a compound carries its elements' errors in proportion.", "The states at the Fermi level are averaged over about 0.1 eV.", "The formation energy is relative to hcp Mg, hcp Ru and fcc Al.", "Our list of phases has no other structure of this formula, so none was compared."], "values": {"formation_energy_eV_per_atom": -0.317, "energy_above_hull_meV_per_atom": 83, "cohesive_energy_eV_per_atom": 3.73, "band_gap_eV": 0.0, "states_at_fermi_level_per_eV_per_atom": 0.58, "unenhanced_sommerfeld_coefficient_mJ_per_K2_per_mol_of_atoms": 1.37, "density_g_per_cm3": 3.82, "volume_Å3_per_atom": 16.71, "magnetic_order": "none", "dimensions_of_bonding": 3, "is_polar": false, "nearest_neighbours_Å": {"Ru–Al": 2.57, "Mg–Al": 2.96}, "neighbours": {"Mg": "9 Al (3 at 2.96 and 6 at 3.11 Å), 3 Ru at 3.07 Å and 4 Mg (3 at 3.16 and 1 at 3.31 Å)", "Ru": "6 Al at 2.57 Å and 6 Mg at 3.07 Å [icosahedron]", "Al": "2 Ru at 2.57 Å, 4 Al (2 at 2.59 and 2 at 2.67 Å) and 6 Mg (2 at 2.96 and 4 at 3.11 Å) [icosahedron]"}, "lowest_mixture_of_other_formulas": [{"formula": "Ru4Al13", "space_group": "C2/m", "share_of_atoms": 0.567, "formation_energy_eV_per_atom": -0.57}, {"formula": "Mg", "share_of_atoms": 0.333}, {"formula": "RuAl2", "space_group": "Fddd", "share_of_atoms": 0.1, "formation_energy_eV_per_atom": -0.769, "structure_is_from": "the Materials Project"}], "energy_above_that_mixture_meV_per_atom": 83}, "structure": {"cell": {"a": 5.264, "c": 8.359}, "sites": [["Mg", "4f", "1/3", "2/3", 0.0521], ["Ru", "2a", 0, 0, 0], ["Al", "6h", 0.8359, 0.6718, 0.25]], "relaxed_in": "r²SCAN", "before_relaxation": {"source": "a calculated one from the Alexandria database", "space_group": "P6_3/mmc", "cell": {"a": 5.289, "c": 8.431}, "sites": [["Mg", "4f", "1/3", "2/3", 0.0523], ["Ru", "2a", 0, 0, 0], ["Al", "6h", 0.8354, 0.6708, 0.25]]}}, "notes_on_the_results": {"notes": ["No lower state came from starting with parallel or opposed spins. The first, coarse run had moments, which died in the relaxation."]}, "run_times": {"relaxation_and_ground_state": ["The learned potential PET-MAD, first guess at the structure, which DFT may not use (12 atoms): 12 s on 4 vCPUs (Intel Xeon).", "r²SCAN single point, 8 runs (12 atoms): from 5 s (245 k-points, light settings) to 23 s (245 k-points, spin-polarised, light settings) on 4 vCPUs, summing to 92 s.", "r²SCAN single point, 3 runs (24 atoms, spin-polarised, light settings): from 10 s (120 k-points) to 12 s (147 k-points) on 16 vCPUs (AMD EPYC), summing to 34 s.", "r²SCAN relaxation, 2 runs (12 atoms, 245 k-points, spin-polarised, 5 steps): 12 to 19 s each on 16 vCPUs (AMD EPYC).", "r²SCAN single point with band energies (12 atoms, 320 k-points, bands at 125 k-points): 8 s on 16 vCPUs (AMD EPYC).", "Together these used 26 vCPU-minutes."]}}